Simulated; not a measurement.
{"formula": "Na2B12H12", "space_group": "P2_1/c", "property": "lattice thermal conductivity", "of": {"temperature_K": 600}, "method": {"name": "the phonons' Boltzmann equation with three-phonon, four-phonon and isotope scattering, and wave-like tunnelling between branches, on forces from r²SCAN", "program": "The DFT code, phono3py 4.13 and FourPhonon 1.3, with our own scripts for the force constants", "known_error": "In our tests near 300 K, some in PBEsol, crystals that were too anharmonic for this method or had imaginary modes came out at 0.3 to 4 times the measured value."}, "notes": ["An element's sites are numbered in the order in which the structure lists them.", "Wavevectors q are in the reciprocal axes of the conventional cell.", "The remaining notes are on the crystal's structure and ground state.", "The gap in r²SCAN is typically 20 to 30% too narrow, by our tests."], "caution": "Some of these results are doubtful; see the notes after them.", "structure": {"cell": {"a": 7.05, "b": 10.478, "c": 9.389, "beta": 132.5}, "sites": [["Na", "4e", 0.1167, 0.1852, 0.4761], ["B", "4e", 0.2098, 0.0278, 0.7799], ["B", "4e", 0.2716, 0.0604, 0.9928], ["B", "4e", 0.2606, 0.6001, 0.4265], ["B", "4e", 0.4196, 0.1546, 0.933], ["B", "4e", 0.4005, 0.6051, 0.3249], ["B", "4e", 0.5012, 0.5515, 0.6712], ["H", "4e", 0.0008, 0.0478, 0.6244], ["H", "4e", 0.1071, 0.0993, 0.9871], ["H", "4e", 0.0906, 0.671, 0.3737], ["H", "4e", 0.3649, 0.2357, 0.3852], ["H", "4e", 0.3319, 0.6793, 0.2011], ["H", "4e", 0.4959, 0.5861, 0.79]], "relaxed_in": "r²SCAN", "starting_structure": "a measured one from the Crystallography Open Database"}, "values": {"conductivity_W_per_m_K": null}, "ground_state": {"method": "r²SCAN", "program": "dft", "energy_above_hull_meV_per_atom": 0, "magnetic_order": "none"}, "notes_on_the_results": {"notes": ["The conductivity isn't settled, since the calculation gives its phonons a mean width of 10.4% of their frequencies, which is too wide for the method, whose limit is 8%. That width may be the method's error, since the crystal has stiff bonds, with phonons up to 2599 cm⁻¹, and where such bonds swing, as in a molecular ion, this method can overstate four-phonon scattering. Without four-phonon scattering, whose calculated rates are unsure once they are so high, the mean width would be 4.0%. The fitted force constants give no imaginary phonon.", "The solution itself came to 1.01 W/(m K), as a mean over directions. That and the figures below may be far off, and count as no values. In our tests, crystals that were too anharmonic mostly came out at 0.4 to 0.9 times their measured conductivities, but CuI at 4 times. The force constants were fitted to the forces in 70 randomly displaced supercells, with Born charges found by perturbation theory with r²SCAN.", "By direction, the solution came to 0.92 W/(m K) along a, 1.01 along b and 0.93 along c, and its principal values are 0.88, 1.01 and 1.13. The lowest lies 21° from a.", "The heat capacity is 2.82 MJ/(m³ K). In displacements as large as classical thermal motion's, the cubic forces are 22% of the harmonic ones. The strongest bonds set that figure, which says little of a loosely held atom. Over all the modes, most of which carry little heat, the phonons' widths are on average 10.4% of their frequencies, and would be 4.0% without four-phonon scattering. Four-phonon collisions make 20% of the scattering of those that carry the heat.", "Half of the heat is carried by phonons below 49 cm⁻¹, and nine tenths below 95, in a spectrum that reaches 2599 and whose widest gap runs from 1120 to 2538. Half is carried by free paths of over 3.3 nm, in modes that hold 0.49% of the heat capacity. Half is carried by phonons that are faster than 2.3 km/s, and half by those that live longer than 1.2 ps. These medians follow whichever modes still carry the heat, so more scattering can raise them.", "By frequency, in steps of 20 cm⁻¹ from zero, the shares of the heat are 13, 26, 29, 18, 6 and 4%, with 4% above 120. By branch, counted from the lowest at each wavevector, the first 6 carry 26, 16, 8, 10, 22 and 3%, and the other 150 together 16%.", "These are the 8 modes with the largest shares of the heat on this mesh of 75 wavevectors, each with its number of equivalent wavevectors, its frequency, speed and lifetime, and their joint share: branch 1 at q = (1/5, 0, −1/5), ×2, 17 cm⁻¹, 2.3 km/s, 12 ps, 10.1%; branch 5 at q = (0, 1/3, 0), ×2, 49 cm⁻¹, 4.2 km/s, 2.3 ps, 8.2%; branch 5 at q = (0, 1/3, 1/5), ×4, 67 cm⁻¹, 3.7 km/s, 1.2 ps, 4.8%; branch 3 at q = (1/5, 0, −1/5), ×2, 34 cm⁻¹, 3.2 km/s, 2.3 ps, 3.7%; branch 1 at q = (0, 0, 1/5), ×2, 18 cm⁻¹, 2.3 km/s, 3.6 ps, 3.1%; branch 5 at q = (1/5, 1/3, −1/5), ×4, 57 cm⁻¹, 3.0 km/s, 1.1 ps, 3.0%; branch 4 at q = (0, 0, 1/5), ×2, 54 cm⁻¹, 4.1 km/s, 0.99 ps, 2.7%; branch 4 at q = (1/5, 0, 0), ×2, 57 cm⁻¹, 3.7 km/s, 1.3 ps, 2.6%. The modes nearest Γ also stand for the longer waves that the mesh misses, so their shares, and those of the lowest frequencies, depend on the mesh. The four-phonon rates are sampled at random, so the lifetime and share of a mode that is scattered mostly that way can be far off.", "It would be 8% higher without four-phonon scattering, the same with one isotope of each element, and the same by relaxation times, which treat every collision as resisting the flow. Tunnelling between modes gives 77% of it, or 0.77 W/(m K), which is left out of the shares of the heat above. Our own correction for the longest sound waves, which phono3py's mesh samples poorly, gives 6% of the conductivity. In grains of 100 nm, whose walls scatter every phonon, it is 0.99 W/(m K), or 98% as much. That includes 0.77 W/(m K) of tunnelling, which was calculated again with the walls' scattering added to the modes' widths. Of the heat in those grains, tunnelling aside, half is carried below 49 cm⁻¹ and nine tenths below 97, and the lowest three branches carry 48%. With tunnelling, the conductivity within such a grain is 0.90 W/(m K) along a, 1.00 along b and 0.92 along c. Tunnelling isn't calculated again for the mean values without four-phonon scattering and with one isotope of each element, but is held at 0.77 W/(m K).", "By the fitted force constants, the lowest optical mode at Γ is 37 cm⁻¹, with 74% of its kinetic energy on Na and 21% on B; and the lowest mode of the waves that double the cell, at q = (0, 1/2, 0), is 35 cm⁻¹, with 66% of its kinetic energy on B (11% on B1 and 11% on B3) and 27% on Na. Under 40 cm⁻¹ the fit can be off by tens of cm⁻¹, and can hide a weak instability. A mode can be low because its atoms are heavy, so these shares needn't show which atom is held most loosely.", "At 600 K its phonons are strongly damped. Heat then also shifts their frequencies, which is left out, and can change the value by a third or more. The widths and the four-phonon share may be too high, and the conductivity too low, since the crystal has stiff bonds, with phonons up to 2599 cm⁻¹, and where such bonds swing, as in a molecular ion, this method can overstate four-phonon scattering. Hydrogen's zero-point motion is large, and its effect on the force constants is left out. In our test, r²SCAN gave LiH 1.5 times its measured conductivity, and NaH 3 times a pressed pellet's.", "In its harmonic spectrum, by frozen waves, a mode at Γ or on the zone's boundary is too soft, beside the calculation's noise, to be sure of its frequency or that it's real.", "The remaining notes are on the crystal's structure and ground state.", "Learned potentials relaxed some other structures of this formula and put them higher, and DFT didn't calculate them, so one may still be lower."]}, "run_times": {"this_property": ["Drawing of randomly displaced supercells: 9 s on 4 vCPUs (AMD EPYC).", "r²SCAN single point, 74 runs: from 10 s (208 atoms, 3 k-points) to 50 s (260 atoms, 12 k-points) on 16 vCPUs (AMD EPYC), summing to 25 min.", "r²SCAN DFPT permittivity and Born charges with their ground state (52 atoms, 24 k-points, further k-points of its own for the field's response): 20 s on 16 vCPUs (AMD EPYC).", "phono3py and FourPhonon, phonon Boltzmann transport with three-phonon scattering and randomly sampled four-phonon processes, after a fit of force constants to given forces (52 atoms, 75 three-phonon q-points): 35 min on 16 vCPUs (AMD EPYC).", "Together these used 16 vCPU-hours."]}}